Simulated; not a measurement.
{"property": "XPS core-level shifts at a defect", "host": "wurtzite AlN", "formula": "AlN", "space_group": "P6_3mc", "defect": "B on a site of Al next to a vacancy of N", "symbol": "B_Al–v_N(+1)", "charge": 1, "series": ["Core-level shifts of B in wurtzite AlN", "Core-level shifts of the host's atoms around a guest on a site of Al next to a vacancy of N in wurtzite AlN"], "method": "Every value is calculated by DFT, and not measured, in the plane-wave PAW program VASP 6.6.1. The cell has 160 sites, on a lattice from r²SCAN in our DFT code, with one mean-value k-point, a cutoff of 410 eV and the PAW files Al_GW, B_GW and N. The start is the lowest state of this charge in an earlier search of many sites, shapes and spins, in r²SCAN and HSE06. Its relaxation is in the meta-GGA r²SCAN, as a closed shell. That state's bonds, charges and core levels are used to choose at most three atoms, within 5.5 Å of the defect. On that structure, r²SCAN, the screened hybrid HSE06 and the GGA PBEsol give each one's binding energy as the difference of two total energies (ΔSCF), without and with a whole core hole. Its electron leaves the cell, the valence electrons relax, and the atoms and the other core electrons are held. The hole has no spin, and there is no spin–orbit coupling. Such an energy holds a constant of the PAW file, so only its shift is given, from a reference in the same supercell. Our own code aligns each cell with the perfect one by its far atoms' core levels, and takes out the potential of a charged defect's images, as Kumagai and Oba's point charges (Phys. Rev. B 89, 195205) in the crystal's calculated static permittivity. Bader charges are from critic2, with the smooth valence density summed in the whole density's basins, so they can differ from all-electron ones. The warm-ups start from neutral atoms' density, which in a charged cell draws a harmless warning from VASP's mixer (BRMIX).", "definitions": "A positive shift is to a higher binding energy. It's that between two peaks of one sample, with one Fermi level, in the limit of few defects. A defect that moves the Fermi level also moves all the peaks together, which isn't counted. A charged defect's own potential is counted, with no screening by free carriers or by a nearby defect of the other sign. The initial-state part is from the Kohn–Sham core level in the ground state, and the screening part is the rest, which is negative where the electrons screen the hole better than at the reference. The final state is the one that an SCF with a closed shell reached, and there are no satellites, widths or intensities. Few atoms lie beside a dilute defect, so a shift doesn't show that its peak could be seen. A small v is a vacancy.", "lab_check": "This method missed its lab check, whose mark was a mean miss of 25%. On 36 shifts of a host's atom with one or two known bonds changed, r²SCAN's mean miss was 0.63 eV, or 56% of the measured shifts' mean size (59% in HSE06 and 52% in PBEsol). Of the 34 that were measured at 0.3 eV or more, it gave 33 the right sign and 1 almost no shift, but it gave the smaller shift of Si–H in silicon the wrong sign. All are lines of O, C, Si, Ge or As, so no metal's line was checked, and none was measured at a lone defect in a bulk crystal. They are of the same bond at a surface, at an interface or in a film, where its strain, screening and charge differ. Our shift was too large in 13 of the 14 where our defect was charged (mostly O–H), and too small in 15 of the 22 where it was neutral. On 6 shifts between two forms of a guest, mostly in heavily doped or implanted samples, r²SCAN's mean miss was 2.55 eV (89%), with every sign right. Most of that miss is from two shifts in SiO₂ between forms of opposite charge, which it made about 2.5 times too large.", "known_error": "In our tests in r²SCAN, a cell about twice as large moved 35 shifts at 16 charged defects by a mean 0.02 eV (1.5% of their mean size) and at most 0.08, and 12 shifts at 6 neutral ones by a mean 0.04 eV (6%) and at most 0.15, at a deep defect in silicon. A cutoff of 600 eV with harder PAW files for the light elements moved 20 shifts by a mean 0.01 eV (0.7%). Like atoms' core levels in the perfect cells differ by up to 0.04 eV, and mostly by under 0.01, so a shift of under 0.1 eV means little. Searching 61 defects again, with three times the random moves, found a lower state at 7 of their 183 stable charges (4%).", "notes": ["Any electrons in the empty site are counted in its neighbours' Bader charges, and can be shared out unevenly among like atoms, so only their sum is reliable.", "In our test on one pair of gas molecules, the frozen core of this PAW file for B made the B 1s shift 7% larger than all-electron ΔSCF's in PySCF.", "In our tests on a few gas molecules, the frozen core of this PAW file for Al put two Al 2p shifts a mean 0.15 eV (12%) off all-electron ΔSCF's in PySCF."], "lines": [{"line": "B 1s", "atom": "B1", "which": "the defect's own B", "neighbours_in_r²SCAN": "3 N at 1.53 Å", "Bader_charge_in_r²SCAN_e": 2.15, "against": "the line of B_Al(0) in the same crystal", "shift_eV": {"r²SCAN": 0.53, "HSE06": 0.6, "PBEsol": 0.4}, "agreement_between_methods": "The three methods agree on the sign. They span 0.20 eV, or 39% of their mean size.", "parts_in_r²SCAN_eV": {"initial_state": 0.47, "screening": 0.06}, "alignment_and_images_included_in_r²SCAN_eV": 0.37, "reference_sites_in_r²SCAN": [{"neighbours": "4 N at 1.66 to 1.68 Å", "Bader_charge_e": 2.13}]}, {"line": "N 1s", "atom": "N3", "which": "the N whose bonds the defect changes most, or one of several such, which is on or near a site of its own, 1.5 Å from the nearest part of the defect", "neighbours_in_r²SCAN": "1 B at 1.53 Å and 3 Al at 1.96 to 1.98 Å", "Bader_charge_in_r²SCAN_e": -2.35, "against": "the line of N in the perfect crystal", "shift_eV": {"r²SCAN": 1.27, "HSE06": 1.29, "PBEsol": 1.22}, "agreement_between_methods": "The three methods agree on the sign. They span 0.07 eV, or 6% of their mean size.", "parts_in_r²SCAN_eV": {"initial_state": 1.38, "screening": -0.11}, "alignment_and_images_included_in_r²SCAN_eV": 0.31, "reference_sites_in_r²SCAN": [{"neighbours": "4 Al at 1.89 to 1.90 Å", "Bader_charge_e": -2.4}]}, {"line": "Al 2p", "atom": "Al5", "which": "the Al whose bonds the defect changes most, or one of several such, which is on or near a site of its own, 1.9 Å from the nearest part of the defect", "neighbours_in_r²SCAN": "3 N at 1.88 to 1.90 Å", "Bader_charge_in_r²SCAN_e": 1.82, "against": "the line of Al in the perfect crystal", "shift_eV": {"r²SCAN": 0.35, "HSE06": 0.42, "PBEsol": 0.41}, "agreement_between_methods": "The three methods agree on the sign. They span 0.07 eV, or 18% of their mean size.", "parts_in_r²SCAN_eV": {"initial_state": 0.79, "screening": -0.44}, "alignment_and_images_included_in_r²SCAN_eV": 0.3, "reference_sites_in_r²SCAN": [{"neighbours": "4 N at 1.89 to 1.90 Å", "Bader_charge_e": 2.4}]}], "structure_in_r²SCAN": {"shape": "One B lies 0.51 Å from a 4-fold site of Al, with 3 N at 1.53 Å. A 4-fold site of N is empty, 2.40 Å from the B.", "largest_force_eV_per_Å": 0.02, "triplet_above_the_closed_shell_at_this_structure_and_k_point_eV": 3.18, "nearest_and_most_shifted_atoms": {"columns": "atom, x, y and z (Å from the defect's middle), Bader charge (e), and initial-state shift (eV; Al 2p, B 1s and N 1s) from its own site in the perfect crystal, or for one of the defect's own atoms from its reference", "rows": ["B1 0.983 0.568 0.388 +2.15 +0.47", "N2 0.648 0.374 1.868 -2.35 +1.30", "N3 1.968 -0.398 -0.280 -2.35 +1.38", "N4 0.644 1.906 -0.280 -2.35 +1.37", "Al5 -2.543 0.270 0.153 +1.82 +0.79", "Al6 -1.038 -2.340 0.155 +1.85 +0.78", "Al7 -1.031 -0.593 -2.281 +1.99 +0.80", "Al8 3.700 0.371 0.223 +2.40 +0.62", "Al9 2.175 3.024 0.220 +2.40 +0.63", "Al10 0.591 2.149 2.665 +2.40 +0.56", "Al11 2.158 -0.564 2.669 +2.40 +0.57", "Al12 -0.945 -0.547 2.603 +2.40 +0.78", "N13 -2.512 0.321 2.055 -2.40 +0.55", "N14 -0.979 -2.339 2.057 -2.40 +0.55", "N15 0.520 0.301 -2.860 -2.39 +0.48", "N16 -2.508 2.077 -0.396 -2.40 +0.54", "Al17 -0.958 2.946 0.223 +2.40 +0.72"]}, "references": {"B_Al(0)": "One B lies on a 4-fold site of Al, with 4 N at 1.66 to 1.68 Å."}, "primitive_cell_Å": ["3.1071 0.0000 0.0000", "-1.5536 2.6908 0.0000", "0.0000 0.0000 4.9789"], "supercell_matrix": [[-4, 0, 0], [1, -2, 2], [2, 5, 0]], "nearest_image_Å": 12.4}, "run_times": ["r²SCAN relaxation in VASP, with core levels and a triplet's single point, 2 runs (159 to 160 atoms): 542 to 589 s each on 16 vCPUs (AMD EPYC).", "r²SCAN relaxation of the perfect cell in VASP, with core levels (160 atoms): 205 s on 16 vCPUs (AMD EPYC).", "r²SCAN single point in VASP, and its Bader charges in critic2, 3 runs (159 to 160 atoms): 111 to 316 s each on 16 vCPUs (AMD EPYC, Intel Xeon).", "r²SCAN single points without a core hole and with each, in VASP, from a semilocal warm-up, 4 runs (159 to 160 atoms): 252 to 723 s each on 16 vCPUs (AMD EPYC).", "HSE06 single point without a core hole, in VASP, from a semilocal warm-up, 3 runs (159 to 160 atoms): 448 to 936 s each on 16 vCPUs (Intel Xeon).", "HSE06 single point with a core hole, in VASP, from a semilocal warm-up, 6 runs (159 to 160 atoms): 383 to 471 s each on 16 vCPUs (AMD EPYC, Intel Xeon).", "PBEsol single points without a core hole and with each, in VASP, from a semilocal warm-up, 4 runs (159 to 160 atoms): 89 to 291 s each on 16 vCPUs (AMD EPYC, Intel Xeon).", "PBEsol single point without a core hole, in VASP, from a semilocal warm-up (160 atoms): 59 s on 16 vCPUs (Intel Xeon)."]}